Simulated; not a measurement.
{"title": "On AgCl(100), one Ag atom takes 2 PMe₃", "sort": "ligand addition", "process": "A model of a step in thermal atomic layer etching. Materials and reagents are varied systematically, so this pair needn't be a known or workable etch.", "surface": "AgCl(100). The reacting atom is one of the top Ag atoms, chosen for its low coordination. It starts with 4 Cl as neighbours, of which no Cl is terminal.", "notation": "Each energy is that of its equation's right side less the left, so it's negative where energy is released. What isn't in square brackets is a gas. PMe₃ is trimethylphosphine.", "series": [{"series": "On chlorides, heavier halides and chlorinated surfaces, a metal atom takes 2 PMe₃", "what_changes": "the surface", "here": "AgCl(100)"}, {"series": "On AgCl(100), one Ag atom takes 2 of a neutral base", "what_changes": "the ligand", "here": "PMe₃"}, {"series": "On AgCl(100), one Ag atom takes one PMe₃ after another", "what_changes": "their number", "here": 2}], "method": {"slab": "The slab was cut from the crystal, at r²SCAN+rVV10's lattice, as a stoichiometric and nonpolar one whose ending the learned potential PET-MAD chose. Both its sides were relaxed in r²SCAN+rVV10 before its lowest atoms were held. As it relaxed, its top layer sheared, which made the Ag–Cl bonds there very uneven. For this record DFT relaxed all but the 24 held atoms of the slab's 96 (Ag₄₈Cl₄₈), in a periodic cell of 14.02 by 14.02 Å at 67° (1.81 nm²) that is 27.5 Å high.", "dft": "Plane-wave PAW DFT in our DFT code, with a cutoff of 570 eV (around which the plane waves fade out), the Γ point alone, Gaussian smearing of 0.02 eV and a dipole correction. Each gas is one molecule in a box, at the same cutoff. Structures were converged on r²SCAN+rVV10's own forces, to 0.03 eV/Å unless a doubt says otherwise, by our optimiser, in which a learned potential only chooses the next point. Each energy is then a single point with a search for lower electronic states, magnetic ones included. The values in HSE06-D3(BJ), rev-vdW-DF2, RPBE and ωB97M-V are such single points on r²SCAN+rVV10's structures, and not those methods' own minima or saddles. RPBE has no dispersion term, so can put a state that dispersion binds, as it does a large adsorbed molecule, far too high.", "search": "Each changed surface was searched with the potential PET-MAD-S 1.6, learned from r²SCAN without spin, with D3(BJ) added, in 144 to 528 relaxations from random starts, short hot dynamics, ligands placed anew and hops of anions. Only forms in which every ligand is whole and bonded to the reacting atom, and no other metal atom has moved by over 1.6 Å, were counted. Those counts include a deeper search, from new starts and with more moves of anions, for the surface with 2 PMe₃ on its Ag atom and the surface without its Ag atom and 1 Cl. The vacancy was also searched without the limit on moves, which gained 0.1 eV at most. Molecules' shapes and spins were searched with the learned potential OrbMol-v2. DFT relaxed the lowest one or few of each, and its own lowest is given. A lower form may exist.", "crystal": "The bulk crystal is AgCl in the space group Fm-3m, relaxed in r²SCAN+rVV10, with a 7×7×7 mesh of k-points."}, "known_errors": ["This sort of step hasn't been checked against measurements on surfaces.", "A search with twice the effort and another seed led DFT to a form of one of the changed surfaces over 0.1 eV lower in 11 of 46 repeated cases (by up to 1.33 eV). Those repeats were made without any deeper search. On halides, slabs with 1.5 to 2.1 times the atoms changed 12 cases' energies by 0.076 eV on average (2.1% of their mean size), and by at most 0.22. VASP, on the same structures and where it found the same total moments, changed 26 cases' energies by 0.035 eV on average (1.3% of their mean size), and by at most 0.18. A finer k-mesh changed 24 cases' energies by 0.007 eV on average (0.2% of their mean size), and by at most 0.08.", "With two or more ligands on the atom, one search alone can miss a far lower form. ", "Molecules and crystals passed our check of the changes between like cases, against measured or tabulated enthalpies, which include the vibrations that these energies lack. r²SCAN+rVV10's mean errors, with their shares of the enthalpies' mean size, were 0.17 eV (5%) for 19 sublimations of halides, 0.10 eV (9%) for 13 gaseous dimers and adducts, 0.31 eV (33%) for 9 gas reactions that each exchange two to four F for Cl (half of it from InF₃ alone) and 0.33 eV (35%) for 4 reactions that form gaseous acetylacetonates. In the first two groups its values mostly lie above the enthalpies. On r²SCAN+rVV10's structures the four shares were 4, 8, 50 and 52% in HSE06-D3(BJ); 11, 10, 39 and 46% in rev-vdW-DF2; 43, 42, 41 and 53% in RPBE; 4, 5, 35 and 24% in ωB97M-V.", "Energies are electronic ones, extrapolated to no smearing, with no zero-point, thermal or entropy terms and no spin–orbit coupling. They hold for this slab and coverage, and the slab's size wasn't varied for this case.", "These are differences between minima. No barrier was calculated, nor any decomposition of the ligands, and each gas is the one written molecule, though some would condense or form larger ones."], "doubts": ["Some of these results are doubtful; see the notes after them."], "values": [{"quantity": "energy to take up the last ligand", "definition": "[the surface with 1 PMe₃ on its Ag atom] + PMe₃ → [the surface with 2 PMe₃ on its Ag atom]", "eV": {"r²SCAN+rVV10": -0.82, "HSE06-D3(BJ)": -0.84, "rev-vdW-DF2": -0.83, "RPBE": -0.46, "ωB97M-V": -0.68}, "agreement": "The 4 methods with dispersion agree on the sign, and span 0.16 eV, or 20% of r²SCAN+rVV10's value. RPBE, without dispersion, has the same sign as r²SCAN+rVV10."}, {"quantity": "energy for the atom to leave with its ligands", "definition": "[the surface with 2 PMe₃ on its Ag atom] → [the surface without its Ag atom and 1 Cl] + AgCl(PMe₃)₂", "eV": {"r²SCAN+rVV10": 2.5, "HSE06-D3(BJ)": 2.56, "rev-vdW-DF2": 2.01, "RPBE": -0.09, "ωB97M-V": 2.69}, "agreement": "The 4 methods with dispersion agree on the sign, and span 0.68 eV, or 27% of r²SCAN+rVV10's value. RPBE, without dispersion, has the opposite sign to r²SCAN+rVV10."}, {"quantity": "energy for the atom to leave as its plain halide", "definition": "[the starting surface] → [the surface without its Ag atom and 1 Cl] + AgCl", "eV": {"r²SCAN+rVV10": 3.09, "HSE06-D3(BJ)": 2.92, "rev-vdW-DF2": 2.4, "RPBE": 0.99, "ωB97M-V": 3.15}, "agreement": "The 4 methods with dispersion agree on the sign, and span 0.75 eV, or 24% of r²SCAN+rVV10's value. RPBE, without dispersion, has the same sign as r²SCAN+rVV10."}, {"quantity": "energy of the whole removal from this site", "definition": "[the starting surface] + 2 PMe₃ → [the surface without its Ag atom and 1 Cl] + AgCl(PMe₃)₂", "eV": {"r²SCAN+rVV10": 0.21, "HSE06-D3(BJ)": 0.24, "rev-vdW-DF2": -0.15, "RPBE": -0.86, "ωB97M-V": 0.68}, "agreement": "The 4 methods with dispersion disagree on the sign, and span 0.83 eV, at least twice the size of r²SCAN+rVV10's value. RPBE, without dispersion, has the opposite sign to r²SCAN+rVV10."}, {"quantity": "energy of the whole removal from the bulk crystal", "definition": "[one Ag atom's share of the bulk crystal] + 2 PMe₃ → AgCl(PMe₃)₂", "eV": {"r²SCAN+rVV10": -0.35, "HSE06-D3(BJ)": -0.23, "rev-vdW-DF2": -0.48, "RPBE": -0.8, "ωB97M-V": -0.1}, "agreement": "The 4 methods with dispersion agree on the sign, and span 0.38 eV, or 109% of r²SCAN+rVV10's value. RPBE, without dispersion, has the same sign as r²SCAN+rVV10."}], "notes": ["In the search for the surface with 2 PMe₃ on its Ag atom, the learned potential met a form 0.47 eV below its own lowest, in which a ligand was no longer bonded to the reacting atom, and which DFT didn't calculate. That form was passed over, so the state may be metastable.", "With 2 PMe₃, the Ag atom has moved 4.3 Å from its site, and is already partly removed."], "states": {"about": "All of these are r²SCAN+rVV10's, unless a key names another method. An atom's number is its place in the cell, and a bonded neighbour is any atom within about 1.3 times the sum of the covalent radii. A slab's gap and edges are those of the whole thin slab at its k-points, surface states and underside included, so they aren't the material's own. Where a molecule has no bound empty level, its LUMO is a state of its box. The dipole is the whole cell's, and is positive where its positive end is on top. Numbers differ from state to state. Positions are those of the reacting atom, its ligands and their bonded neighbours, or of the atoms around a vacancy, with the vacuum along +z.", "each": [{"state": "the starting surface", "formula": "Ag₄₈Cl₄₈", "bonded_neighbours_Å": {"Ag46": "Cl79 2.55, Cl84 2.58, Cl71 2.71, Cl83 2.85"}, "bonds_that_tie_it_to_the_surface_Å": {"Ag46": [2.55, 2.58, 2.71, 2.85]}, "bader_charges_e": {"Ag46": 0.59}, "gap_eV": {"r²SCAN+rVV10": 1.77, "HSE06-D3(BJ)": 2.72}, "band_edges_from_the_vacuum_eV": {"r²SCAN+rVV10": {"highest_filled": -6.19, "lowest_empty": -4.42}, "HSE06-D3(BJ)": {"highest_filled": -6.84, "lowest_empty": -4.13}}, "dipole_e_Å": -0.01, "positions_Å": "Ag46 6.80 3.59 14.07; Cl71 6.50 4.35 11.48; Cl79 9.25 3.05 14.49; Cl83 6.01 0.88 14.49; Cl84 4.42 4.50 14.48"}, {"state": "the surface with 1 PMe₃ on its Ag atom", "formula": "Ag₄₈PC₃H₉Cl₄₈", "bonded_neighbours_Å": {"Ag46": "P97 2.38, Cl71 2.50"}, "bonds_that_tie_it_to_the_surface_Å": {"Ag46": [2.5]}, "ligands'_bonds_to_metal_atoms_Å": ["PMe₃: P97–Ag46 2.38"], "rise_from_its_starting_place_Å": 0.23, "bader_charges_e": {"Ag46": 0.42, "P97": 1.85, "sum over the ligands": 0.33}, "gap_eV": {"r²SCAN+rVV10": 1.78, "HSE06-D3(BJ)": 2.64}, "dipole_e_Å": 0.65}, {"state": "the surface with 2 PMe₃ on its Ag atom", "formula": "Ag₄₈P₂C₆H₁₈Cl₄₈", "other_starts_relaxed_by_dft_lie_higher_by_eV": [0.01], "bonded_neighbours_Å": {"Ag46": "P97 2.40, P110 2.40, Ag43 2.95"}, "bonds_that_tie_it_to_the_surface_Å": {"Ag46": "none"}, "ligands'_bonds_to_metal_atoms_Å": ["PMe₃: P97–Ag46 2.40", "PMe₃: P110–Ag46 2.40"], "rise_from_its_starting_place_Å": 2.83, "bader_charges_e": {"Ag46": 0.21, "P97": 1.82, "P110": 1.83, "sum over the ligands": 0.63}, "gap_eV": {"r²SCAN+rVV10": 1.76, "HSE06-D3(BJ)": 2.72}, "band_edges_from_the_vacuum_eV": {"r²SCAN+rVV10": {"highest_filled": -4.62, "lowest_empty": -2.85}, "HSE06-D3(BJ)": {"highest_filled": -5.28, "lowest_empty": -2.56}}, "dipole_e_Å": 1.56, "positions_Å": "Ag43 9.05 0.66 14.25; Ag46 7.77 0.50 16.90; P97 8.70 -1.54 17.75; C98 7.74 -3.06 17.48; C99 8.77 -1.43 19.57; C100 10.40 -2.00 17.31; H101 7.71 -3.28 16.41; H102 6.72 -2.93 17.82; H103 8.20 -3.90 18.01; H104 7.78 -1.25 19.97; H105 9.17 -2.36 20.00; H106 9.42 -0.60 19.86; H107 10.43 -2.27 16.26; H108 11.08 -1.17 17.47; H109 10.72 -2.86 17.91; P110 6.70 2.61 17.31; C111 6.88 3.96 16.13; C112 4.91 2.43 17.53; C113 7.23 3.39 18.88; H114 6.24 4.80 16.41; H115 6.60 3.64 15.12; H116 7.92 4.29 16.10; H117 4.45 3.40 17.74; H118 4.70 1.74 18.35; H119 4.47 2.02 16.62; H120 7.07 2.71 19.71; H121 8.29 3.63 18.82; H122 6.67 4.31 19.05"}, {"state": "PMe₃", "formula": "PC₃H₉", "bader_charges_e": {"P1": 1.6}}, {"state": "the surface without its Ag atom and 1 Cl", "formula": "Ag₄₇Cl₄₇", "other_starts_relaxed_by_dft_lie_higher_by_eV": [0.01, 0.16], "bonded_neighbours_Å": {"Cl69": "Ag24 2.60, Ag30 2.71, Ag34 2.71, Ag33 2.76, Ag32 2.86", "Cl82": "Ag39 2.48, Ag46 2.49, Ag34 2.65", "Ag34": "Cl82 2.65, Cl69 2.71, Cl58 2.76, Cl66 2.82, Cl67 2.84, Cl52 2.86", "Cl81": "Ag45 2.51, Ag33 2.61, Ag38 2.66", "Ag24": "Cl69 2.60, Cl77 2.65, Cl54 2.75, Cl60 2.76, Cl58 2.77", "Ag41": "Cl79 2.47, Cl74 2.50, Cl54 2.70", "Ag33": "Cl81 2.61, Cl68 2.69, Cl69 2.76, Cl66 2.79, Cl62 2.82", "Ag46": "Cl82 2.49, Cl72 2.54, Cl66 2.76"}, "gap_eV": {"r²SCAN+rVV10": 1.71, "HSE06-D3(BJ)": 2.66}, "dipole_e_Å": -0.06, "positions_Å": "Ag24 9.19 3.85 11.72; Ag33 3.93 4.81 11.72; Ag34 5.93 1.69 11.89; Ag41 9.21 6.26 14.03; Ag46 3.26 1.93 14.31; Cl69 6.64 4.30 11.65; Cl81 3.79 4.83 14.33; Cl82 5.59 1.06 14.45"}, {"state": "AgCl(PMe₃)₂", "formula": "AgP₂C₆H₁₈Cl", "bonded_neighbours_Å": {"Ag1": "P16 2.37, P3 2.37, Cl2 2.53"}, "bader_charges_e": {"Ag1": 0.23, "Cl2": -0.75, "P3": 1.8, "P16": 1.81}, "homo_lumo_gap_eV": {"r²SCAN+rVV10": 3.91, "HSE06-D3(BJ)": 4.52}, "positions_Å": "Ag1 9.07 10.74 9.75; Cl2 7.96 11.80 11.76; P3 8.46 8.51 10.30; C4 8.85 6.99 9.37; C5 6.66 8.43 10.51; C6 9.07 8.15 11.98; H7 8.43 7.06 8.37; H8 8.44 6.11 9.87; H9 9.93 6.88 9.28; H10 6.16 8.53 9.54; H11 6.35 7.49 10.97; H12 6.36 9.27 11.14; H13 10.15 8.06 11.97; H14 8.79 8.98 12.62; H15 8.63 7.22 12.36; P16 9.88 12.76 8.82; C17 10.84 12.97 7.28; C18 8.48 13.91 8.60; C19 10.89 13.61 10.07; H20 10.27 12.59 6.44; H21 11.08 14.02 7.11; H22 11.77 12.40 7.35; H23 7.90 13.90 9.53; H24 7.84 13.56 7.79; H25 8.83 14.92 8.39; H26 11.11 14.64 9.77; H27 10.33 13.60 11.01; H28 11.83 13.07 10.22"}, {"state": "AgCl", "formula": "AgCl", "bonded_neighbours_Å": {"Ag1": "Cl2 2.28"}, "bader_charges_e": {"Ag1": 0.55, "Cl2": -0.55}}]}, "notes_on_the_results": {"doubts": ["As it relaxed in r²SCAN+rVV10, the slab sheared. Every Ag now has another at about 3.1 Å, against 3.9 in the crystal, so this may not be the real face.", "In the surface with 2 PMe₃ on its Ag atom no anion ties that atom to the surface, and AgP₂C₆H₁₈ is held as a cation, with a Bader charge of +0.8. So that state is an ion pair, and not an adsorbed neutral molecule."]}, "run_times": ["r²SCAN+rVV10 relaxation in our DFT code, with the learned potential PET-MAD choosing the steps, 12 runs (94 to 122 atoms): 35 to 547 s each on 16 vCPUs (AMD EPYC, Intel Xeon).", "r²SCAN+rVV10 single point in our DFT code, with a search for lower electronic states, 12 runs (94 to 122 atoms): 94 to 366 s each on 16 vCPUs (AMD EPYC, AMD EPYC 9755, Intel Xeon).", "search for low forms with the learned potential PET-MAD and D3(BJ), 7 runs (94 to 122 atoms): 1,223 to 2,705 s each on 16 vCPUs (AMD EPYC, Intel Xeon).", "search for low forms with the learned potential PET-MAD and D3(BJ) (96 atoms): 1,474 s on 32 vCPUs (AMD EPYC).", "rev-vdW-DF2 single point in our DFT code, with a search for lower electronic states, 5 runs (94 to 122 atoms): 47 to 124 s each on 16 vCPUs (AMD EPYC, Intel Xeon).", "RPBE single point in our DFT code, with a search for lower electronic states, 5 runs (94 to 122 atoms): 36 to 155 s each on 16 vCPUs (AMD EPYC, Intel Xeon).", "HSE06-D3(BJ) single point in our DFT code, with a search for lower electronic states, 3 runs (94 to 96 atoms): 20 to 24 s each on one H200.", "ωB97M-V single point in our DFT code, with a search for lower electronic states, 3 runs (94 to 96 atoms): 50 to 63 s each on one H200.", "HSE06-D3(BJ) single point in our DFT code, with a search for lower electronic states, 2 runs (109 to 122 atoms): 26 to 30 s each on one H100.", "ωB97M-V single point in our DFT code, with a search for lower electronic states, 2 runs (109 to 122 atoms): 78 to 96 s each on one H100.", "search for a molecule's low forms with the learned potential OrbMol-v2, 3 runs (2 to 28 atoms): 11 to 95 s each on 8 vCPUs (AMD EPYC).", "r²SCAN+rVV10 relaxation of a molecule in our DFT code, with the learned potential OrbMol-v2 choosing the steps, 3 runs (2 to 28 atoms): 13 to 125 s each on 16 vCPUs (AMD EPYC, Intel Xeon).", "r²SCAN+rVV10 single point of a molecule in our DFT code, with a search for lower electronic states, 2 runs (2 to 13 atoms): 38 to 40 s each on 8 vCPUs (AMD EPYC).", "rev-vdW-DF2 single point of a molecule in our DFT code, with a search for lower electronic states, 2 runs (2 to 13 atoms): 22 to 26 s each on 8 vCPUs (AMD EPYC).", "RPBE single point of a molecule in our DFT code, with a search for lower electronic states, 2 runs (2 to 13 atoms): 12 to 13 s each on 8 vCPUs (AMD EPYC).", "HSE06-D3(BJ) single point of a molecule in our DFT code, with a search for lower electronic states, 2 runs (2 to 13 atoms): 25 to 32 s each on 8 vCPUs (AMD EPYC).", "ωB97M-V single point of a molecule in our DFT code, with a search for lower electronic states, 2 runs (2 to 13 atoms): 62 to 83 s each on 8 vCPUs (AMD EPYC).", "r²SCAN+rVV10 single point of a molecule in our DFT code, with a search for lower electronic states (28 atoms): 112 s on 16 vCPUs (Intel Xeon).", "rev-vdW-DF2 single point of a molecule in our DFT code, with a search for lower electronic states (28 atoms): 128 s on 16 vCPUs (Intel Xeon).", "RPBE single point of a molecule in our DFT code, with a search for lower electronic states (28 atoms): 31 s on 16 vCPUs (AMD EPYC 9755).", "HSE06-D3(BJ) single point of a molecule in our DFT code, with a search for lower electronic states (28 atoms): 16 s on one H100.", "ωB97M-V single point of a molecule in our DFT code, with a search for lower electronic states (28 atoms): 28 s on one H100.", "r²SCAN+rVV10 single point of the bulk crystal in our DFT code, with a search for lower electronic states (2 atoms): 4 s on 16 vCPUs (AMD EPYC).", "rev-vdW-DF2 single point of the bulk crystal in our DFT code, with a search for lower electronic states (2 atoms): 7 s on 16 vCPUs (AMD EPYC).", "RPBE single point of the bulk crystal in our DFT code, with a search for lower electronic states (2 atoms): 3 s on 16 vCPUs (AMD EPYC).", "HSE06-D3(BJ) single point of the bulk crystal in our DFT code, with a search for lower electronic states (2 atoms): 17 s on one H200.", "ωB97M-V single point of the bulk crystal in our DFT code, with a search for lower electronic states (2 atoms): 15 s on one H200."]}